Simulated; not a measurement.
{"property": "hyperfine couplings of a paramagnetic defect, as ESR and ENDOR would see them", "host": "crystalline InGaZnO₄, with Ga and Zn ordered in rows", "formula": "InGaZnO4", "defect": "N on a site of O next to N on a site of O", "symbol": "N_O–N_O", "charge": 3, "spin_S": "1/2", "lies_on": "site 1 of O's 4 kinds (2 Ga and 2 Zn at a mean 1.99 Å in the crystal) and site 2 of O's 4 kinds (1 Ga and 3 In at a mean 2.15 Å in the crystal)", "method": "Every coupling is calculated by DFT, and not measured, in the plane-wave PAW program VASP 6.6.1 (a patched build), with the tensors as in Szász, Hornos, Marsman and Gali (Phys. Rev. B 88, 075202). Each is under its method's name: the screened hybrid HSE06; DD-PBE0, an unscreened hybrid with a share of 1/ε∞ = 0.247 of exact exchange (with ε∞ from r²SCAN in our DFT code); the meta-GGA r²SCAN; or the GGA PBEsol. With less exact exchange a trapped carrier tends to spread further. The cell has 168 sites, on r²SCAN's lattice from our DFT code, with the Γ point alone, a cutoff of 405 eV and the PAW files Ga_d_GW, In_d, N, O and Zn_GW. The starting structure and the spin came from an earlier search over sites, shapes and spins, in r²SCAN and HSE06 in our DFT code. HSE06 relaxed it at that spin, aiming at forces under 0.05 eV/Å. Each method was then made self-consistent at that one structure and spin, from HSE06's orbitals. The contact term includes VASP's perturbative term for the core's polarisation at N and O, which VASP finds with a GGA's potential in every method. It leaves out the frozen core's polarisation at Ga, In and Zn. The calculation is scalar-relativistic, with no spin–orbit coupling, and so has no g shift and no orbital term. It has no vibrations either. Nuclear spins, moments and abundances are from EasySpin's table, after Stone (IAEA INDC(NDS)-0658 and 0650). For Zn the quadrupole moment is from Stone's later table (INDC(NDS)-0833).", "lab_check": "For nuclei other than transition-metal guests' own, the method passed its check against 73 measured couplings of 45 centres: HSE06's median error in a coupling's size was 7%, with 65 within 30%. DD-PBE0's was 7%, r²SCAN's 10% and PBEsol's 19%. HSE06's median error in 16 measured quadrupole couplings' sizes was 8%, and 58 of 71 centres had the point group of their source's model. Signs weren't checked, and many of the measured values were read from abstracts or from others' tables. Another 8 measured centres have no finished calculation.", "known_error": "In tests in HSE06 on a few centres, the largest coupling of the atom with the most spin changed by up to 7% in a cell twice as large (5 centres, in SiC, AlN, Si₃N₄ and HfO₂), by up to 3% with a higher cutoff and finer grids (9 centres), and by under 1% when relaxed further (10). In the first two of those tests, weaker couplings changed by up to 11% and 6%. All of those were at the Γ point. For five more centres in smaller cells of InGaZnO₄, In₂O₃ and ZnO, three of them at a mean-value point, the higher cutoff and finer grids changed none by over 4%. In narrower gaps the spin reaches further, and the errors are larger: for Se⁺ in Si, in PBEsol, 512 sites on a mesh changed the nearest Si's coupling by about 20%, and a weaker one by over a factor of two. Each PAW file was tested on a few small radicals or free ions, against all-electron X2C in PySCF in the same functional, with the coupling's operator by our own code. Each isotope below has VASP's error in a for the worst test with s-like spin, and for the worst with pure p or d spin, whose a comes from polarisation alone, where there was such a test. Those errors are percentages of the all-electron HSE06 value, and a positive one lies on the side away from zero. With p or d spin, much of r²SCAN's and PBEsol's difference from HSE06 in a is this error in the core's treatment, so b and the atoms' spins compare the functionals more fairly. The field gradients weren't tested in that way. Quadrupole couplings of B, Zn, Ga, Ge and In may be somewhat off. Searching 61 defects again, with three times the random moves, found a lower state at 7 of their 183 stable charges (4%).", "definitions": "Couplings are for H = S·A·I, with the state's whole spin S, and include the sign of the isotope's magnetic moment. The isotropic part a is the contact term. The axial part b is half of the dipolar principal value of largest size, so an axial tensor has a + 2b along its axis and a − b across it. At g = 2, 28.0 MHz splits a line by 1 mT. Vzz is the electric field gradient's principal value of largest size, and η is |Vxx − Vyy|/|Vzz|. In the methods other than HSE06, b and Vzz are from the principal values whose axes lie nearest to HSE06's. An atom's spin is the net spin, in electrons, of all the space that is nearer to it than to any other atom, so a vacancy's is shared among its neighbours. The parts by angular momentum are those within its PAW sphere, which misses much of a diffuse orbital and can take in some of a neighbour's. Places are in Å from the defect's middle. They and the axes are in the Cartesian frame of the primitive cell below. A small v is a vacancy.", "structure_in_HSE06": {"in_words": "One N lies 0.81 Å from a 4-fold site of O, with 1 N at 1.18 Å, 3 In at 2.35 to 3.00 Å, 1 Ga at 2.47 Å and 5 O at 2.76 to 3.03 Å. One N lies between the sites, with 1 N at 1.18 Å, 1 Ga at 1.98 Å and 2 Zn at 2.48 to 2.57 Å. A 4-fold site of O is empty, 2.24 Å from the N and 1.07 Å from the N. Those two atoms are 1.18 Å apart. Of the host's other atoms, these have drawn together: In–O from 3.38 to 2.40 Å.", "atoms_as_element_x_y_z_spin": ["N 0.46 0.25 -1.01 0.50", "N 0.02 0.04 0.06 0.28", "Ga 1.46 0.83 1.17 0.05", "Zn -2.34 0.70 0.42 0.02", "Zn -0.56 -2.43 0.44 0.02", "In -0.73 -0.43 -2.91 0.02", "Ga -0.52 -0.33 3.38 0.00", "O -1.98 0.61 2.72 0.00", "O -0.46 -2.06 2.74 0.00", "O 1.07 0.60 2.95 0.02", "O -0.64 -2.24 -1.49 0.02", "O -2.24 0.56 -1.52 0.02", "O 1.19 2.57 0.80 0.01", "O 1.17 -1.25 -3.38 0.01", "O -0.49 1.63 -3.39 0.01", "O 2.82 -0.29 0.82 0.01", "In 2.89 -0.39 -2.58 0.01", "In 1.13 2.70 -2.61 0.01"]}, "spin_on_all_atoms_by_element": {"HSE06": {"Ga": 0.05, "In": 0.03, "N": 0.79, "O": 0.09, "Zn": 0.03}, "DD-PBE0": {"Ga": 0.05, "In": 0.03, "N": 0.79, "O": 0.09, "Zn": 0.03}, "r²SCAN": {"Ga": 0.05, "In": 0.04, "N": 0.77, "O": 0.11, "Zn": 0.04}, "PBEsol": {"Ga": 0.05, "In": 0.04, "N": 0.72, "O": 0.13, "Zn": 0.05}}, "isotopes": {"¹⁴N": {"I": "1", "γ/2π_MHz/T": 3.078, "Q_barn": 0.02044, "natural_abundance_percent": 99.632, "tests_on_radicals": {"with s-like spin": {"all_electron_a_in_HSE06_MHz": 127, "VASP's_error_percent": {"HSE06": 2, "r²SCAN": 13, "PBEsol": 5}}, "with pure p spin": {"all_electron_a_in_HSE06_MHz": 26.2, "VASP's_error_percent": {"HSE06": 6, "r²SCAN": 67, "PBEsol": 22}}, "VASP's_error_in_b_in_HSE06_percent": 3}}, "⁶⁹Ga": {"I": "3/2", "γ/2π_MHz/T": 10.248, "Q_barn": 0.171, "natural_abundance_percent": 60.108, "tests_on_radicals": {"with s-like spin": {"all_electron_a_in_HSE06_MHz": 1783, "VASP's_error_percent": {"HSE06": -1, "r²SCAN": -3, "PBEsol": 0}}, "with pure p spin": {"all_electron_a_in_HSE06_MHz": -310, "VASP's_error_percent": {"HSE06": 22, "r²SCAN": 31, "PBEsol": 5}}, "VASP's_error_in_b_in_HSE06_percent": -2}}, "¹¹⁵In": {"I": "9/2", "γ/2π_MHz/T": 9.386, "Q_barn": 0.77, "natural_abundance_percent": 95.71, "tests_on_radicals": {"with s-like spin": {"all_electron_a_in_HSE06_MHz": 3007, "VASP's_error_percent": {"HSE06": -3, "r²SCAN": 0, "PBEsol": 1}}, "with pure p spin": {"all_electron_a_in_HSE06_MHz": -489, "VASP's_error_percent": {"HSE06": -3, "r²SCAN": 2, "PBEsol": -2}}, "VASP's_error_in_b_in_HSE06_percent": 0}}, "¹⁷O": {"I": "5/2", "γ/2π_MHz/T": -5.774, "Q_barn": -0.0256, "natural_abundance_percent": 0.038, "tests_on_radicals": {"with s-like spin": {"all_electron_a_in_HSE06_MHz": -275, "VASP's_error_percent": {"HSE06": 3, "r²SCAN": 15, "PBEsol": 6}}, "with pure p spin": {"all_electron_a_in_HSE06_MHz": -58.8, "VASP's_error_percent": {"HSE06": 5, "r²SCAN": 69, "PBEsol": 19}}, "VASP's_error_in_b_in_HSE06_percent": 2}}, "⁶⁷Zn": {"I": "5/2", "γ/2π_MHz/T": 2.669, "Q_barn": 0.122, "natural_abundance_percent": 4.1, "tests_on_radicals": {"with s-like spin": {"all_electron_a_in_HSE06_MHz": 577, "VASP's_error_percent": {"HSE06": -2, "r²SCAN": -1, "PBEsol": 0}}, "VASP's_error_in_b_in_HSE06_percent": 3}}}, "about_the_shells": "No symmetry was imposed on the runs. The approximate point group has those of the crystal's operations that keep the nearby atoms within 0.07 Å (0.2 Å in a flexible network, if its bonds match), and the main spins and their couplings within 15%, in HSE06 or on a mesh if one was run. Spins and tensors are averaged over it, since the supercell and its k-point often have less symmetry than the defect. Where they split like nuclei by more than that, the group found is too low. A shell is the nuclei of one element that lie about as far from the defect's middle and whose principal values match within about 5% of the largest, by symmetry or by chance. Its values are their mean, and its place, neighbours and axis are those of one of them. Only the defect's own atoms, those with the most spin and the most strongly coupled are given, and none that lies nearly as close to the defect's image in the next cell. The values are for one frozen structure, whose spin can be gathered on fewer atoms than ESR finds. A real centre that hops or tunnels between like distortions shows their average, and one on another of the host's sites may differ.", "approximate_point_group": "Cs", "shells": [{"nucleus": "¹⁴N", "count": 1, "role": "the defect's own and the one with the most spin in HSE06", "place_Å": "0.46 0.25 -1.01", "neighbours": "1 N at 1.18 Å and 1 In at 2.35 Å", "spin_on_each_atom": {"HSE06": 0.505, "DD-PBE0": 0.505, "r²SCAN": 0.489, "PBEsol": 0.451}, "spin_in_its_sphere_in_HSE06": {"s": 0.009, "p": 0.332}, "isotropic_a_MHz": {"HSE06": 10.7, "DD-PBE0": 10.4, "r²SCAN": 21.2, "PBEsol": 5.0}, "core's_part_of_a_in_HSE06_MHz": -27.9, "axial_b_MHz": {"HSE06": 27.5, "DD-PBE0": 27.5, "r²SCAN": 27.1, "PBEsol": 23.7}, "principal_values_in_HSE06_MHz": [65.8, -18.0, -15.7], "axis_of_b_in_HSE06": "0.79 0.46 0.41", "quadrupole_coupling_eQVzz/h_MHz": {"HSE06": 5.02, "DD-PBE0": 5.01, "r²SCAN": 4.77, "PBEsol": 4.42}, "η_in_HSE06": 0.15}, {"nucleus": "¹⁴N", "count": 1, "role": "the defect's own", "place_Å": "0.02 0.04 0.06", "from_the_nearest_atom_with_the_most_spin_Å": 1.18, "neighbours": "1 N at 1.18 Å and 1 Ga at 1.98 Å", "spin_on_each_atom": {"HSE06": 0.284, "DD-PBE0": 0.284, "r²SCAN": 0.278, "PBEsol": 0.265}, "spin_in_its_sphere_in_HSE06": {"s": 0.004, "p": 0.169}, "isotropic_a_MHz": {"HSE06": 3.17, "DD-PBE0": 3.12, "r²SCAN": 9.82, "PBEsol": 1.13}, "core's_part_of_a_in_HSE06_MHz": -14.6, "axial_b_MHz": {"HSE06": 16.8, "DD-PBE0": 16.8, "r²SCAN": 16.4, "PBEsol": 14.5}, "principal_values_in_HSE06_MHz": [36.8, -15.4, -11.9], "axis_of_b_in_HSE06": "0.82 0.47 0.34", "quadrupole_coupling_eQVzz/h_MHz": {"HSE06": 4.03, "DD-PBE0": 4.03, "r²SCAN": 3.89, "PBEsol": 3.5}, "η_in_HSE06": 0.12}, {"nucleus": "⁶⁹Ga", "count": 1, "place_Å": "1.46 0.83 1.17", "from_the_nearest_atom_with_the_most_spin_Å": 2.47, "neighbours": "3 O at 1.80 to 1.83 Å and 1 N at 1.98 Å", "spin_on_each_atom": {"HSE06": 0.05, "DD-PBE0": 0.05, "r²SCAN": 0.051, "PBEsol": 0.052}, "spin_in_its_sphere_in_HSE06": {"s": 0.016, "p": 0.036, "d": 0.012}, "isotropic_a_MHz": {"HSE06": 296, "DD-PBE0": 295, "r²SCAN": 324, "PBEsol": 312}, "axial_b_MHz": {"HSE06": 26.8, "DD-PBE0": 26.9, "r²SCAN": 26.9, "PBEsol": 27.2}, "principal_values_in_HSE06_MHz": [350, 270, 268], "axis_of_b_in_HSE06": "0.80 0.46 0.37", "quadrupole_coupling_eQVzz/h_MHz": {"HSE06": 42.5, "DD-PBE0": 42.6, "r²SCAN": 40.4, "PBEsol": 40.3}, "η_in_HSE06": 0.92}, {"nucleus": "¹¹⁵In", "count": 1, "place_Å": "-0.73 -0.43 -2.91", "from_the_nearest_atom_with_the_most_spin_Å": 2.35, "neighbours": "6 O at 2.10 to 2.40 Å and 1 N at 2.35 Å", "spin_on_each_atom": {"HSE06": 0.023, "DD-PBE0": 0.023, "r²SCAN": 0.023, "PBEsol": 0.026}, "spin_in_its_sphere_in_HSE06": {"s": 0.005, "p": 0.012, "d": 0.01}, "isotropic_a_MHz": {"HSE06": 114, "DD-PBE0": 112, "r²SCAN": 124, "PBEsol": 161}, "axial_b_MHz": {"HSE06": 18.9, "DD-PBE0": 18.9, "r²SCAN": 18.2, "PBEsol": 19.2}, "principal_values_in_HSE06_MHz": [152, 96.2, 93.6], "axis_of_b_in_HSE06": "0.45 0.26 0.85", "quadrupole_coupling_eQVzz/h_MHz": {"HSE06": 160, "DD-PBE0": 160, "r²SCAN": 152, "PBEsol": 146}, "η_in_HSE06": 0.65}, {"nucleus": "¹¹⁵In", "count": 2, "place_Å": "2.89 -0.39 -2.58", "from_the_nearest_atom_with_the_most_spin_Å": 2.96, "neighbours": "5 O at 2.09 to 2.19 Å", "spin_on_each_atom": {"HSE06": 0.005, "DD-PBE0": 0.005, "r²SCAN": 0.006, "PBEsol": 0.009}, "spin_in_its_sphere_in_HSE06": {"p": 0.001, "d": 0.001}, "isotropic_a_MHz": {"HSE06": 6.64, "DD-PBE0": 6.4, "r²SCAN": 15.6, "PBEsol": 37.4}, "axial_b_MHz": {"HSE06": 2.16, "DD-PBE0": 2.17, "r²SCAN": 2.4, "PBEsol": 3.05}, "principal_values_in_HSE06_MHz": [11.0, 4.79, 4.18], "axis_of_b_in_HSE06": "0.67 -0.36 -0.65", "quadrupole_coupling_eQVzz/h_MHz": {"HSE06": 255, "DD-PBE0": 255, "r²SCAN": 241, "PBEsol": 240}, "η_in_HSE06": 0.67}, {"nucleus": "¹⁷O", "count": 1, "place_Å": "1.07 0.60 2.95", "from_the_nearest_atom_with_the_most_spin_Å": 4.02, "neighbours": "2 Ga at 1.83 to 1.89 Å and 2 Zn at 2.12 to 2.13 Å", "spin_on_each_atom": {"HSE06": 0.015, "DD-PBE0": 0.015, "r²SCAN": 0.017, "PBEsol": 0.018}, "spin_in_its_sphere_in_HSE06": {"s": 0.001, "p": 0.013}, "isotropic_a_MHz": {"HSE06": -4.45, "DD-PBE0": -4.42, "r²SCAN": -5.64, "PBEsol": -3.4}, "core's_part_of_a_in_HSE06_MHz": 2.27, "axial_b_MHz": {"HSE06": -2.88, "DD-PBE0": -2.9, "r²SCAN": -3.14, "PBEsol": -3.24}, "principal_values_in_HSE06_MHz": [-10.2, -1.6, -1.54], "axis_of_b_in_HSE06": "0.29 0.17 0.94", "quadrupole_coupling_eQVzz/h_MHz": {"HSE06": -2.78, "DD-PBE0": -2.78, "r²SCAN": -2.66, "PBEsol": -2.65}, "η_in_HSE06": 0.54}, {"nucleus": "¹⁷O", "count": 2, "place_Å": "-0.64 -2.24 -1.49", "from_the_nearest_atom_with_the_most_spin_Å": 2.76, "neighbours": "1 Zn at 1.94 Å and 3 In at 2.14 to 2.30 Å", "spin_on_each_atom": {"HSE06": 0.018, "DD-PBE0": 0.018, "r²SCAN": 0.02, "PBEsol": 0.024}, "spin_in_its_sphere_in_HSE06": {"p": 0.015}, "isotropic_a_MHz": {"HSE06": -0.41, "DD-PBE0": -0.38, "r²SCAN": -1.7, "PBEsol": 0.04}, "core's_part_of_a_in_HSE06_MHz": 2.56, "axial_b_MHz": {"HSE06": -3.23, "DD-PBE0": -3.24, "r²SCAN": -3.52, "PBEsol": -3.92}, "principal_values_in_HSE06_MHz": [-6.88, 3.07, 2.58], "axis_of_b_in_HSE06": "-0.20 -0.57 0.80", "quadrupole_coupling_eQVzz/h_MHz": {"HSE06": 1.53, "DD-PBE0": 1.53, "r²SCAN": 1.57, "PBEsol": 1.59}, "η_in_HSE06": 0.79}, {"nucleus": "⁶⁷Zn", "count": 2, "place_Å": "-0.56 -2.43 0.44", "from_the_nearest_atom_with_the_most_spin_Å": 3.22, "neighbours": "3 O at 1.92 to 1.94 Å", "spin_on_each_atom": {"HSE06": 0.016, "DD-PBE0": 0.016, "r²SCAN": 0.018, "PBEsol": 0.023}, "spin_in_its_sphere_in_HSE06": {"s": 0.001, "p": 0.005, "d": 0.004}, "isotropic_a_MHz": {"HSE06": 3.83, "DD-PBE0": 3.8, "r²SCAN": 6.15, "PBEsol": 10.8}, "axial_b_MHz": {"HSE06": 1.18, "DD-PBE0": 1.19, "r²SCAN": 1.31, "PBEsol": 1.51}, "principal_values_in_HSE06_MHz": [6.19, 3.17, 2.12], "axis_of_b_in_HSE06": "-0.03 0.99 0.14", "quadrupole_coupling_eQVzz/h_MHz": {"HSE06": 38.5, "DD-PBE0": 38.6, "r²SCAN": 38.2, "PBEsol": 37.9}, "η_in_HSE06": 0.24}], "agreement_between_methods": {"about": "Each is against HSE06. The overlap is 1 − Σ|s − s′|/Σ(|s| + |s′|) over all atoms, and is 1 where their spins are the same. The counts and the mean are over the shells above that have a principal value of 5 MHz or more in HSE06, and the mean is of the changes' sizes, in the principal value whose axis lies nearest to that of HSE06's largest. DD-PBE0 has nearly HSE06's share of exact exchange in this host, so their agreement is little test.", "DD-PBE0": {"overlap_of_the_atoms'_spins": 1.0, "shells_with_the_same_sign_of_a": "8 of 8", "same_strongest_shell": true, "mean_change_in_the_largest_principal_value_percent": 1}, "r²SCAN": {"overlap_of_the_atoms'_spins": 0.98, "shells_with_the_same_sign_of_a": "8 of 8", "same_strongest_shell": true, "mean_change_in_the_largest_principal_value_percent": 27}, "PBEsol": {"overlap_of_the_atoms'_spins": 0.93, "shells_with_the_same_sign_of_a": "7 of 8", "same_strongest_shell": true, "mean_change_in_the_largest_principal_value_percent": 64}}, "host_crystal": {"space_group": "P2/m", "primitive_cell_Å": ["6.6346 0.0248 0.0275", "-1.6479 2.8543 0.0000", "1.6985 0.9806 8.6074"], "supercell_matrix": [[-2, -3, 1], [0, 3, -1], [-1, -3, -1]], "nearest_image_Å": 13.2}, "run_times": ["a rough start in PBEsol or PBEsol+U, an HSE06 relaxation, and the couplings in HSE06 and then in the three other methods, in VASP (168 atoms): 12,577 s on 32 vCPUs (AMD EPYC)."]}